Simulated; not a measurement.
{"formula": "Y3SeO7", "space_group": "C222_1", "property": "relaxed structure and formation energy", "method": {"name": "r²SCAN", "program": "dft", "known_error": "On oxides and halides in our tests, it missed measured formation enthalpies by 0.07 eV per atom and volumes by 1% on average. Its competing phases and elements may have used any of our builds. Put on one zero, their energies agreed within 0.13 meV per atom in nine of ten, but about one magnetic run in fifty ended in another state."}, "notes": ["A learned potential took the relaxation's first steps, and DFT finished it. No distortion of lower symmetry was looked for, except any that an order of spins or orbitals brings, so the crystal may be unstable against one.", "The hull is built from a list of measured and predicted phases of these elements, in the same method. Most of those were relaxed by a learned potential and then loosely by DFT, which in a few left the potential's cell as it was.", "In our tests the cohesive energies of 22 transition metals missed by 0.4 eV per atom on average, and a compound carries its elements' errors in proportion.", "The states at the Fermi level are averaged over about 0.1 eV.", "A label such as Y1 counts that element's sites, in the structure's order.", "The formation energy is relative to hcp Y (ferromagnetic in r²SCAN, unlike the real metal; the moments lower that metal by about 40 meV per Y atom), trigonal Se and O₂ molecules.", "Our list of phases has no other structure of this formula, so none was compared."], "values": {"formation_energy_eV_per_atom": -2.828, "energy_above_hull_meV_per_atom": 118, "cohesive_energy_eV_per_atom": 5.99, "band_gap_eV": 0.0, "states_at_fermi_level_per_eV_per_atom": 0.15, "unenhanced_sommerfeld_coefficient_mJ_per_K2_per_mol_of_atoms": 0.36, "density_g_per_cm3": 5.33, "volume_Å3_per_atom": 12.97, "magnetic_order": "none", "dimensions_of_bonding": 3, "is_polar": false, "nearest_neighbours_Å": {"Se–O": 1.8, "Y–O": 2.2}, "neighbours": {"Y1": "8 O (6 at 2.30 to 2.36 and 2 at 2.97 Å) [distorted YO₈ cube]", "Y2": "7 O at 2.20 to 2.55 Å", "Se": "6 O (2 at 1.80, 2 at 1.93 and 2 at 2.06 Å) [SeO₆ octahedron, uneven bonds, angles 80 to 96°]", "O1 and O3": "4 Y at 2.20 to 2.36 Å", "O2": "2 Se at 1.93 Å (146° apart) and 2 Y at 2.55 Å", "O4": "1 Se at 1.80 Å and 3 Y (1 at 2.32, 1 at 2.38 and 1 at 2.97 Å)", "O5": "1 Se at 2.06 Å and 3 Y (1 at 2.25, 1 at 2.33 and 1 at 2.35 Å)"}, "shortest_distances_of_other_pairs_Å": {"Y–Y": 3.5}, "lowest_mixture_of_other_formulas": [{"formula": "Y2O2(SeO4)", "space_group": "I4_1/acd", "share_of_atoms": 0.409, "formation_energy_eV_per_atom": -2.561, "structure_is_by_analogy": true}, {"formula": "Y2O3", "space_group": "Ia-3", "share_of_atoms": 0.379, "formation_energy_eV_per_atom": -3.871, "structure_is_from": "the Materials Project"}, {"formula": "Y2(SeO3)3", "space_group": "P-1", "share_of_atoms": 0.212, "formation_energy_eV_per_atom": -2.039, "structure_is_by_analogy": true}], "energy_above_that_mixture_meV_per_atom": 118}, "structure": {"cell": {"a": 7.458, "b": 10.37, "c": 7.379}, "sites": [["Y", "4a", 0.0365, 0, 0], ["Y", "8c", 0.235, 0.2668, 0.7547], ["Se", "4a", 0.5087, 0, 0], ["O", "4b", 0, 0.1301, 0.25], ["O", "4b", 0, 0.5545, 0.25], ["O", "4b", 0, 0.8608, 0.25], ["O", "8c", 0.1772, 0.3777, 0.0316], ["O", "8c", 0.2027, 0.3735, 0.4788]], "relaxed_in": "r²SCAN", "before_relaxation": {"source": "a calculated one from the Alexandria database", "space_group": "C222_1", "cell": {"a": 7.539, "b": 10.466, "c": 7.456}, "sites": [["Y", "4a", 0.0372, 0, 0], ["Y", "8c", 0.2347, 0.2672, 0.7552], ["Se", "4a", 0.5071, 0, 0], ["O", "4b", 0, 0.13, 0.25], ["O", "4b", 0, 0.5573, 0.25], ["O", "4b", 0, 0.8608, 0.25], ["O", "8c", 0.1772, 0.3763, 0.032], ["O", "8c", 0.2029, 0.3742, 0.4788]]}}, "notes_on_the_results": {"notes": ["Through its 8 O, Y1 shares edges with 10 Y and 2 Se. Through its 7 O, Y2 shares edges with 7 Y and 2 Se, and corners with 1 Y and 2 Se. Through its 6 O, Se shares edges with 6 Y, and corners with 4 Y and 2 Se (Se–O–Se 146°).", "No lower state came from starting with parallel spins.", "Its Fermi level lies about 0.7 eV above a gap of about 0.9 eV, with 2 electrons between them for every 22 atoms, and about 1.1 eV below a gap of about 1.9 eV, with 2 holes between them for every 22 atoms."]}, "run_times": {"relaxation_and_ground_state": ["The learned potential PET-MAD, first guess at the structure, which DFT may not use (22 atoms): 9 s on 4 vCPUs (AMD EPYC).", "r²SCAN single point, 2 runs (22 atoms): 25 s (128 k-points, light settings) and 35 s (36 k-points, spin-polarised) on 4 vCPUs (AMD EPYC).", "r²SCAN single point, 3 runs (22 atoms): from 14 s to 18 s (both of those: 128 k-points, spin-polarised, light settings) on 16 vCPUs, summing to 48 s.", "r²SCAN relaxation (22 atoms, 128 k-points, 6 steps): 22 s on 16 vCPUs (AMD EPYC).", "r²SCAN single point with band energies (22 atoms, 180 k-points, bands at 172 k-points): 32 s on 16 vCPUs (AMD EPYC).", "Together these used 32 vCPU-minutes."]}}